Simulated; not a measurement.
{"fragment": "CH3CCHCCH3", "formula": "C5H7", "face": "RuAl(100)", "about": "Part of a network of reactions for the thermal atomic layer deposition of RuAl on itself. The slab was cut from the crystal at rev-vdW-DF2's lattice (a = 2.993 Å), and is 8.8 Å thick, with its lowest 57% of atoms held and Al outermost. In rev-vdW-DF2 it had the lowest surface energy of 8 endings of 5 low-index faces that aren't polar, each in its smallest cell, at chemical potentials midway between those of the film's equilibria with its two neighbouring solids. In rev-vdW-DF2's tests of this slab with Cl, CO and an adatom, a finer k-mesh than the energies' moved an energy of adsorption by up to 0.02 eV (0.9%), a wider cell (where the site was the same) by 0.02 eV (0.9%), and more held layers by 0.02 eV (1.2%), where the percentages are of those energies' mean size.", "method": "Plane-wave PAW DFT. rev-vdW-DF2 made the structures and vibrations, from starts that learned potentials proposed, and r²SCAN+rVV10, optB88-vdW and RPBE are single points on those structures. optB88-vdW is close kin to rev-vdW-DF2, so their agreement shows little, and RPBE has no dispersion, so it binds large fragments too weakly. A star marks what is adsorbed. Each fragment is alone in its cell on a clean face, where a film that grows is crowded and rough. Energies are electronic, with no zero-point energy unless they say so. The slab is Al48Ru36, with its lowest 48 atoms held, in a cell of 1.07 nm² by 25 Å, with a dipole correction. Its k-mesh is 2×2 shifted for structures and 3×3 for energies, which are extrapolated from a Gaussian smearing of 0.2 eV. Each energy had a search for lower electronic states. rev-vdW-DF2's also tested for a magnet, and the other methods have spin only where it found one. Free molecules and solids were relaxed in rev-vdW-DF2 too, in cells and meshes of their own, and each method has one cutoff for them and the slab. Atoms count as bonded within 1.22 times the sum of their covalent radii plus 0.1 Å, and hollows of different stacking aren't told apart. Wavenumbers are with the slab held still, so by the reduced mass the stretch of a bond to one of its atoms is too low, by up to about half where that atom is much the lighter.", "search": "The learned potential PET-MAD relaxed 112 starts, which were made by docking it at random sites. It then tried 96 changes to the lowest. Another learned potential relaxed 144 more starts. DFT relaxed 2 of the proposed structures.", "known_errors": ["Against 9 binding energies of H, O and small molecules on Ru, Rh and Ir, derived from measurements, the mean absolute error was 0.33 eV (29% of the mean size) in rev-vdW-DF2, 0.49 (43%) in r²SCAN+rVV10, 0.33 (29%) in optB88-vdW and 0.29 (25%) in RPBE. In rev-vdW-DF2, all of them were too strong. RPBE's error is mostly that of NH₃ and two alkanes, which it binds too weakly or not at all. In rev-vdW-DF2, 7 differences between them of over 0.2 eV (0.61 on average) were 25% off, and 100% had the right sign. So rev-vdW-DF2 missed our pass mark (0.2 eV and 25%, with differences under 50% off and 85% right in sign). Trends between faces are barely tested. No measured case had a halogen, a precursor or a large ligand, or was on Mo or a compound.", "A random 75 early fragments were searched again, about three times as hard and from another seed. In rev-vdW-DF2 that found a state over 0.1 eV lower (3% of a mean formation energy) in 6 of them, by at most 0.8 eV. The larger ones among them had had about 50 to 65 starts on PET-MAD, where later ones have 112."], "first_starts_that_became_something_else_on_PET-MAD": {"cyclo[C(CH3)C(CH3)CH]*": 3, "CH3CCCCH3* + H*": 2}, "formation_energy_eV": {"reaction": "5 CH4(g) → CH3CCHCCH3* + 6.5 H2(g)", "rev-vdW-DF2": 4.53, "r²SCAN+rVV10": 5.36, "optB88-vdW": 4.36, "RPBE": 5.89, "range": "1.53 eV, 30% of their mean size (1.00 eV without RPBE)", "signs": "agree"}, "in_rev-vdW-DF2": {"bonded": "C to 2 Al (×2)", "bonds_to_the_slab_Å": {"C5–Al(s)": [2.12, 2.12], "C8–Al(s)": [2.12, 2.12]}, "own_bonds_Å": {"C1–C5": 1.53, "C5–C6": 1.42, "C6–C8": 1.42, "C8–C9": 1.53}, "bader_charge_e": -2.21, "bader_charges_e": {"C1": 0.01, "C5": -1.01, "C6": -0.06, "C8": -1.01, "C9": 0.01}, "work_function_eV": {"clean": 3.36, "with_it": 3.6}, "largest_move_of_a_slab_atom_Å": 0.2, "wavenumbers_cm-1": "92 103 118 123 136 166 236 247 271 323 333 491 538 905 908 929 983 1013 1021 1058 1208 1249 1335 1342 1404 1426 1427 1430 1432 2854 2878 2885 2925 2927 2945 2946", "poses_and_their_eV_above_it_on_the_structures_mesh": [["C to 2 Al (×2)", 0.0], ["C to 1 Al (×2)", 0.44]], "structure_Å": "C1 0.00 0.00 2.79; H2 -0.48 -0.76 3.44; H3 0.52 0.72 3.45; H4 -0.82 0.56 2.30; C5 0.95 -0.63 1.76; C6 2.03 -1.35 2.34; H7 2.03 -1.35 3.45; C8 3.10 -2.07 1.76; C9 4.05 -2.70 2.79; H10 4.52 -1.94 3.44; H11 3.54 -3.43 3.44; H12 4.88 -3.25 2.30; Al(s) 1.53 0.61 0.14; Al(s) 0.02 -1.64 0.14; Al(s) 4.03 -1.06 0.14; Al(s) 2.53 -3.31 0.14"}, "run_times": ["a search for a fragment's poses with the learned potential PET-MAD (96 atoms): 635 s on 16 vCPUs (AMD EPYC).", "relaxations with a learned potential, and not DFT (96 atoms): 30 s on one shared H100.", "rev-vdW-DF2 relaxation of a slab, 3 runs (84 to 96 atoms): 28 to 199 s each on 16 vCPUs (AMD EPYC, Intel Xeon).", "rev-vdW-DF2 single point on a slab, with a search for lower electronic states, 3 runs (84 to 96 atoms): 19 to 369 s each on 16 vCPUs (AMD EPYC).", "r²SCAN+rVV10 single point on a slab, with a search for lower electronic states, 2 runs (84 to 96 atoms): 89 to 172 s each on 16 vCPUs (AMD EPYC).", "optB88-vdW single point on a slab, with a search for lower electronic states, 2 runs (84 to 96 atoms): 42 to 87 s each on 16 vCPUs (AMD EPYC, Intel Xeon).", "RPBE single point on a slab, with a search for lower electronic states, 2 runs (84 to 96 atoms): 21 to 59 s each on 16 vCPUs (AMD EPYC).", "rev-vdW-DF2 force constants of an adsorbate by finite differences in the DFT code, 2 runs (96 atoms): 434 to 563 s each on 16 vCPUs (AMD EPYC)."]}